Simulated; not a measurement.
{"formula": "Tb", "space_group": "P6_3/mmc", "property": "the elastic constants, and the bulk, shear and Young's moduli", "method": {"name": "small strains, starting from the crystal as relaxed in vdW-DF2", "program": "VASP 6.6.1", "run_in": "vdW-DF2", "as_run": ["VASP strained the relaxed crystal, in vdW-DF2."], "in_general": "The cell is strained slightly along each independent direction, its atoms are relaxed, and the elastic constants are read from the stresses, in the ground state's own method and magnetic order. The moduli are Hill's means for a dense polycrystal at 0 K. They say how a perfect crystal gives at first, and nothing of when it yields or breaks. Our DFT code, VASP or ABINIT gives the forces and stresses, and our own scripts fit the constants to them. Outside our DFT code they also relax the atoms, and they correct VASP's stress for its cutoff.", "caveats": ["Our PAW files hold the 4f electrons of Tb in the core, as those of a trivalent ion, so its 4f moments and levels are left out unless a method treats that shell by name."]}, "notes": ["VASP strained the relaxed crystal, in vdW-DF2."], "structure": {"cell": {"a": 3.678, "c": 5.769}, "sites": [["Tb", "2c", "1/3", "2/3", 0.25]], "relaxed_in": "vdW-DF2", "starting_structure": "a measured one from the Crystallography Open Database"}, "values": {"bulk_modulus_in_GPa": 40, "shear_modulus_in_GPa": 21, "Young's_modulus_in_GPa": 55}, "notes_on_the_results": {"notes": ["Elastic constants in GPa (atoms relaxed under strains of about 2%, x along a and y in the plane of a and b): C₁₁ = 67.2, C₁₂ = 22.8, C₁₃ = 25.6, C₃₃ = 78.0, C₄₄ = 19.7.", "A polycrystal, by Hill's mean: bulk modulus 39.9 GPa, shear modulus 21.5 GPa, Young's modulus 54.7 GPa, Poisson's ratio 0.27."]}, "run_times": {"this_calculation": ["The learned potential PET-OMat, finite-difference Hessian to precondition DFT's relaxation, 4 runs (2 atoms): 1 to 12 s each on 4 vCPUs (Intel Xeon), summing to 24 s.", "VASP, vdW-DF2 relaxation in a fixed cell for the elastic constants, 4 runs (2 atoms, 6,776 k-points): from 55 s (1 step) to 7.6 min (3 steps) on 16 vCPUs, summing to 14 min.", "Together these used 3.7 vCPU-hours."]}}